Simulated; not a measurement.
{"material": "amorphous SiO₂/largely crystalline HfO₂ with an oxide layer of 75% Po and 25% Ta", "family": "dipole layers between amorphous silica and largely crystalline hafnia", "design": {"dopant": "Po", "codopant": "Ta", "share": 25}, "added_cations_1e14_per_cm2": {"Po": 5.44, "Ta": 1.81}, "method": "Learned potentials made this structure. NEP89 quenched the two films, and PET-MAD relaxed them, and then, with every mass set to 25 u, melted the middle of the stack at 5000 K, held it at 3200 K for 4.5 ps, cooled it to 1400 K in 9 ps and then to 100 K, and relaxed it. r²SCAN at 500 eV (PAW, Γ point, dipole correction) then relaxed it for up to 12 steps, towards 0.12 eV/Å. Atoms tagged 0 stayed where the potentials put them, and those tagged 2 moved as one body. The undoped stacks' and crystalline oxides' values were calculated beforehand in the DFT code, with the same PAW files. A threshold shift is the vacuum step of a blank, which is the same stack with a layer of HfO₂, less this stack's.", "check_against_measurements": "This method missed its check: for six elements, differences between mean shifts were 0.32 V off, where 0.25 was allowed and predicting no change gives 0.44. That supports a large change's direction, and not its size. The other quantities are unchecked. No measured shift was compared for Po.", "limits": "There is no silicon channel, gate metal or fixed charge, and the layer was put at the interface by hand. The potentials have no explicit long-range electrostatics. PET-MAD's energies favour large dipoles more than r²SCAN's do, so it probably exaggerates differences between layers. The slab's free faces can set its gap. The melt's height is fixed by an assumed volume for each oxide, which the added thickness mostly repeats.", "note": "This is one small glass. Its step scatters from glass to glass by 0.6 to 1.2 V, depending on the layer, so only the mean of many is a prediction. A state's shares are as the DFT code divides it among the atoms, and another division would give other shares.", "zero_of_the_shifts": "The blank only adds HfO₂ to HfO₂, which should shift nothing, yet its vacuum step lies 0.26 ± 0.05 V from that of the stack with no layer, for an unknown cause. So the zero of these shifts is unsure by about that much, and those from the blank were mostly more negative than the measured ones.", "threshold_shift_of_all_cells_V": {"mean": -0.857, "standard_error": 0.063, "cells": 126, "mean_from_the_stack_with_no_layer": -0.587}, "r2SCAN": {"vacuum_step_hafnia_less_silica_eV": -1.051, "slab_gap_eV": 2.813, "highest_filled_state_shares": {"O": 0.88, "Si": 0.01, "Hf": 0.01, "Ta": 0.01, "Po": 0.1}, "lowest_empty_state_shares": {"O": 0.48, "Si": 0.02, "Hf": 0.01, "Ta": 0.0, "Po": 0.48}, "threshold_shift_V": -0.557, "largest_force_left_eV_per_angstrom": 0.417, "dopants": {"Po": {"effective_coordination_number": 3.71, "oxygen_bond_angstrom": 2.075, "share_of_its_oxygens_on_Si": 0.53, "share_of_its_oxygens_on_Hf": 0.26}, "Ta": {"effective_coordination_number": 5.7, "oxygen_bond_angstrom": 2.001, "share_of_its_oxygens_on_Si": 0.08, "share_of_its_oxygens_on_Hf": 0.85}}, "Si_O_Si_bridges": 41, "oxygens_on_one_Si": 14, "O_O_bonds": 0}, "structure_from_the_learned_potentials": {"cell_angstrom": [10.5, 10.5, 29.0], "elements": "O O O Si O Si O Si O O O Si Si O Si O Si O O Si O O O Si Si O O O Si Si O Si O Si O Si O Si O Si O O Si O Si O O O O Si O O O O O O O O O O Si O Si O Si O O O O O Si O Hf Hf O Hf O O O O O O Hf O Hf Hf O Hf O Hf O O O O O Hf Hf Hf O O Hf O Hf O O O O Hf Hf O O O Hf O O O Hf O O Hf O O O Hf O O O O O O Hf O Hf O O O Hf O O Hf O O Hf O O O Ta O O O O Po O Po Po O Po Ta O Po Po O O O O O O O O", "tags": "1110100110100011111010010000001110010101011001001011010100111100100011102221121221221211112211121112121211212121221211222122212121112122121212211111111111111111111111111", "positions_angstrom": [[2.653, 5.723, 9.745], [1.737, 0.806, 12.633], [4.635, 0.192, 9.605], [3.048, 6.274, 8.275], [5.667, 5.564, 9.425], [3.704, 4.766, 5.809], [3.866, 1.414, 7.32], [2.116, 10.066, 11.622], [0.978, 8.873, 11.816], [5.513, 8.206, 5.195], [6.92, 5.884, 11.704], [8.765, 9.824, 6.127], [5.03, 0.634, 8.136], [2.208, 0.648, 5.371], [2.358, 4.59, 10.865], [3.681, 9.666, 11.82], [5.626, 7.074, 8.821], [8.961, 7.905, 11.213], [8.3, 1.481, 9.723], [8.962, 6.721, 6.318], [7.835, 7.961, 16.172], [8.94, 5.704, 7.598], [10.147, 10.12, 5.283], [3.501, 6.326, 16.741], [7.987, 1.631, 8.114], [7.657, 6.452, 5.348], [0.04, 3.918, 8.755], [5.44, 9.821, 7.245], [5.764, 9.775, 5.638], [8.961, 4.293, 8.395], [5.92, 0.867, 13.929], [4.867, 0.143, 11.199], [0.438, 1.416, 8.775], [3.611, 1.467, 5.719], [2.461, 5.691, 5.206], [7.548, 1.102, 13.964], [8.666, 0.412, 7.317], [8.902, 1.451, 11.222], [1.766, 6.825, 7.453], [0.856, 10.358, 8.875], [6.324, 6.992, 7.392], [8.109, 4.499, 9.744], [4.892, 3.161, 12.016], [6.371, 1.542, 8.187], [6.106, 6.777, 5.786], [9.444, 10.477, 11.616], [8.414, 3.063, 7.465], [5.112, 5.533, 5.383], [1.151, 5.109, 11.784], [1.471, 6.856, 5.844], [6.38, 8.041, 9.876], [10.265, 9.307, 9.459], [4.819, 0.511, 5.043], [3.696, 4.25, 11.748], [8.879, 8.308, 6.723], [6.09, 3.49, 10.98], [3.632, 4.993, 7.43], [3.628, 3.132, 5.397], [1.995, 10.432, 10.041], [10.153, 2.504, 11.088], [10.032, 9.099, 11.039], [4.532, 9.565, 18.259], [1.202, 9.896, 5.789], [1.726, 8.403, 5.31], [6.708, 4.875, 10.455], [1.096, 9.805, 7.394], [4.09, 7.516, 8.473], [7.354, 10.024, 5.31], [6.304, 10.045, 11.588], [2.034, 3.147, 10.165], [0.55, 2.727, 9.722], [10.402, 6.494, 5.577], [4.161, 9.432, 23.523], [9.418, 9.427, 23.535], [5.308, 0.679, 23.957], [3.044, 9.474, 19.756], [9.876, 0.724, 16.496], [0.382, 2.427, 22.139], [2.637, 9.479, 14.641], [5.634, 5.931, 22.138], [5.304, 4.182, 23.952], [9.478, 6.21, 18.024], [4.157, 5.928, 23.523], [8.164, 2.427, 21.952], [5.687, 7.839, 18.727], [1.499, 0.679, 22.421], [9.801, 6.618, 13.664], [7.936, 5.948, 16.391], [4.538, 5.236, 19.111], [2.923, 5.957, 19.854], [0.385, 9.429, 22.14], [8.159, 5.931, 21.952], [9.325, 4.653, 15.627], [2.06, 4.142, 20.229], [9.59, 9.314, 18.138], [1.494, 7.678, 22.417], [8.617, 2.679, 19.824], [5.726, 0.742, 18.76], [7.054, 6.159, 18.382], [2.868, 0.684, 23.896], [8.208, 9.796, 16.509], [0.061, 7.673, 23.95], [5.99, 4.053, 18.413], [5.304, 7.679, 23.954], [7.039, 4.24, 20.217], [4.623, 2.533, 18.536], [8.122, 0.679, 23.914], [0.429, 7.702, 18.293], [4.158, 2.428, 23.525], [6.926, 0.484, 20.375], [2.907, 5.925, 21.934], [4.182, 7.734, 20.026], [1.495, 4.177, 22.418], [2.913, 9.44, 21.935], [9.778, 2.738, 18.05], [5.639, 9.432, 22.144], [0.401, 0.654, 18.364], [6.554, 6.064, 14.756], [2.864, 4.18, 23.891], [9.416, 2.425, 23.535], [0.379, 5.926, 22.135], [0.385, 7.794, 16.243], [8.119, 7.68, 23.909], [6.749, 4.18, 22.434], [0.061, 4.176, 23.953], [9.486, 0.777, 19.86], [2.911, 2.427, 21.934], [7.992, 2.198, 15.091], [2.865, 7.681, 23.886], [1.631, 9.472, 18.268], [8.417, 9.46, 19.907], [3.617, 1.351, 15.342], [9.413, 5.925, 23.534], [1.449, 5.36, 14.509], [8.118, 4.178, 23.908], [8.168, 9.437, 21.953], [2.903, 2.297, 19.674], [0.065, 0.676, 23.955], [1.64, 7.637, 20.161], [6.753, 0.68, 22.438], [1.641, 0.668, 20.286], [5.638, 2.429, 22.145], [6.748, 7.68, 22.435], [7.175, 2.268, 18.521], [4.054, 4.834, 16.21], [0.382, 2.758, 14.97], [9.443, 2.771, 16.154], [2.294, 6.396, 17.862], [6.322, 0.408, 16.621], [9.549, 7.646, 20.062], [6.956, 4.258, 16.741], [1.72, 0.76, 14.724], [4.851, 7.105, 17.124], [4.775, 5.341, 14.292], [10.357, 4.685, 13.467], [3.116, 7.075, 15.355], [7.023, 7.999, 11.826], [8.488, 6.045, 19.779], [8.177, 10.199, 14.471], [4.891, 10.233, 15.269], [1.205, 7.458, 14.467], [4.512, 1.627, 11.759], [5.336, 3.481, 13.556], [7.051, 7.685, 20.355], [1.915, 1.87, 18.03], [8.0, 1.789, 12.53], [4.166, 0.67, 20.115], [7.084, 9.42, 18.392], [9.507, 4.497, 20.076]]}, "structure_after_r2SCAN": {"cell_angstrom": [10.5, 10.5, 29.0], "elements": "O O O Si O Si O Si O O O Si Si O Si O Si O O Si O O O Si Si O O O Si Si O Si O Si O Si O Si O Si O O Si O Si O O O O Si O O O O O O O O O O Si O Si O Si O O O O O Si O Hf Hf O Hf O O O O O O Hf O Hf Hf O Hf O Hf O O O O O Hf Hf Hf O O Hf O Hf O O O O Hf Hf O O O Hf O O O Hf O O Hf O O O Hf O O O O O O Hf O Hf O O O Hf O O Hf O O Hf O O O Ta O O O O Po O Po Po O Po Ta O Po Po O O O O O O O O", "tags": "1110100110100011111010010000001110010101011001001011010100111100100011102221121221221211112211121112121211212121221211222122212121112122121212211111111111111111111111111", "positions_angstrom": [[2.7, 5.727, 9.747], [1.776, 0.796, 12.65], [4.62, 0.161, 9.589], [3.048, 6.274, 8.275], [5.656, 5.563, 9.406], [3.704, 4.766, 5.809], [3.866, 1.414, 7.32], [2.124, 10.072, 11.633], [0.977, 8.88, 11.819], [5.513, 8.206, 5.195], [6.823, 5.867, 11.717], [8.765, 9.824, 6.127], [5.03, 0.634, 8.136], [2.208, 0.648, 5.371], [2.377, 4.561, 10.822], [3.689, 9.636, 11.833], [5.623, 7.071, 8.811], [8.959, 7.928, 11.235], [8.32, 1.494, 9.704], [8.962, 6.721, 6.318], [8.157, 8.063, 15.911], [8.94, 5.704, 7.598], [10.147, 10.12, 5.283], [3.875, 6.465, 16.488], [7.987, 1.631, 8.114], [7.657, 6.452, 5.348], [0.04, 3.918, 8.755], [5.44, 9.821, 7.245], [5.764, 9.775, 5.638], [8.961, 4.293, 8.395], [5.883, 0.745, 13.807], [4.867, 0.115, 11.182], [0.452, 1.41, 8.76], [3.611, 1.467, 5.719], [2.461, 5.691, 5.206], [7.482, 1.125, 13.852], [8.666, 0.412, 7.317], [8.92, 1.467, 11.196], [1.766, 6.825, 7.453], [0.869, 10.356, 8.876], [6.324, 6.992, 7.392], [8.11, 4.52, 9.75], [4.889, 3.132, 11.963], [6.371, 1.542, 8.187], [6.106, 6.777, 5.786], [9.449, 10.495, 11.603], [8.414, 3.063, 7.465], [5.112, 5.533, 5.383], [1.103, 5.048, 11.639], [1.471, 6.856, 5.844], [6.427, 8.018, 9.849], [10.274, 9.309, 9.459], [4.819, 0.511, 5.043], [3.694, 4.227, 11.747], [8.879, 8.308, 6.723], [6.06, 3.464, 10.9], [3.632, 4.993, 7.43], [3.628, 3.132, 5.397], [2.003, 10.425, 10.047], [10.191, 2.496, 11.07], [10.04, 9.115, 11.04], [4.636, 9.664, 18.036], [1.202, 9.896, 5.789], [1.726, 8.403, 5.31], [6.685, 4.865, 10.436], [1.096, 9.805, 7.394], [4.09, 7.516, 8.473], [7.354, 10.024, 5.31], [6.315, 10.009, 11.524], [2.085, 3.122, 10.092], [0.58, 2.724, 9.698], [10.402, 6.494, 5.577], [4.268, 9.528, 23.268], [9.525, 9.524, 23.28], [5.415, 0.776, 23.702], [3.178, 9.6, 19.511], [9.887, 0.81, 16.336], [0.488, 2.524, 21.883], [2.291, 9.462, 14.793], [5.74, 6.027, 21.883], [5.411, 4.278, 23.697], [9.765, 6.21, 17.912], [4.264, 6.025, 23.267], [8.271, 2.524, 21.697], [5.81, 7.844, 18.494], [1.606, 0.776, 22.165], [9.866, 6.56, 13.732], [8.505, 6.112, 16.181], [4.939, 5.7, 18.755], [3.195, 6.11, 19.599], [0.491, 9.525, 21.885], [8.266, 6.027, 21.696], [9.78, 4.681, 15.492], [2.33, 4.291, 19.903], [9.754, 9.36, 17.922], [1.6, 7.774, 22.161], [8.675, 2.704, 19.586], [5.828, 0.858, 18.536], [7.306, 6.282, 18.011], [2.974, 0.78, 23.641], [8.31, 9.89, 16.323], [0.168, 7.77, 23.695], [6.196, 4.217, 18.035], [5.41, 7.776, 23.698], [7.114, 4.353, 19.888], [4.775, 2.78, 18.368], [8.229, 0.776, 23.658], [0.622, 7.793, 18.101], [4.265, 2.525, 23.27], [7.049, 0.603, 20.113], [3.014, 6.022, 21.678], [4.336, 7.904, 19.853], [1.602, 4.274, 22.163], [3.019, 9.536, 21.68], [9.928, 2.724, 17.913], [5.746, 9.528, 21.888], [0.501, 0.748, 18.186], [7.052, 5.838, 14.658], [2.971, 4.277, 23.636], [9.522, 2.521, 23.28], [0.486, 6.022, 21.88], [0.531, 7.504, 16.081], [8.225, 7.776, 23.653], [6.856, 4.276, 22.179], [0.168, 4.272, 23.698], [9.58, 0.814, 19.669], [3.018, 2.523, 21.679], [7.834, 2.238, 14.991], [2.972, 7.778, 23.63], [1.766, 9.556, 18.03], [8.543, 9.496, 19.667], [3.692, 1.295, 15.305], [9.52, 6.022, 23.279], [1.61, 5.166, 14.264], [8.224, 4.275, 23.653], [8.274, 9.533, 21.697], [3.016, 2.421, 19.392], [0.172, 0.773, 23.7], [1.807, 7.668, 19.885], [6.86, 0.777, 22.182], [1.745, 0.78, 20.025], [5.745, 2.526, 21.889], [6.855, 7.777, 22.18], [7.272, 2.319, 18.21], [4.688, 4.98, 16.177], [0.065, 2.622, 14.618], [9.28, 2.871, 16.065], [2.672, 6.54, 17.6], [6.329, 0.436, 16.423], [9.675, 7.712, 19.864], [7.772, 4.206, 16.723], [1.698, 0.868, 14.735], [5.106, 7.494, 16.664], [5.237, 5.35, 14.156], [10.385, 4.58, 13.385], [3.381, 6.859, 14.99], [7.04, 8.013, 11.772], [8.623, 6.088, 19.556], [8.213, 10.259, 14.303], [4.876, 10.201, 15.234], [1.343, 7.273, 14.284], [4.495, 1.603, 11.718], [5.429, 3.425, 13.485], [7.176, 7.723, 20.092], [2.041, 1.931, 17.751], [7.94, 1.828, 12.43], [4.274, 0.81, 19.86], [7.205, 9.473, 18.158], [9.581, 4.512, 19.913]]}, "run_times": ["melt and quench of 2 cells with the learned potential PET-MAD, 64 runs (169 atoms): 2,143 to 4,948 s each on 4 vCPUs (AMD EPYC, Intel Xeon).", "r²SCAN relaxation, 128 runs (169 atoms): 543 to 2,041 s each on 16 vCPUs (AMD EPYC, Intel Xeon).", "HSE06 single point, 4 runs (169 atoms): 779 to 1,603 s each on 16 vCPUs (AMD EPYC)."]}